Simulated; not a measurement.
{"formula": "MnPuF6", "space_group": "Fm-3m", "property": "magnetic ground state among collinear orders", "method": {"name": "r²SCAN+U (U = 1.7 eV on Mn)", "program": "dft", "known_error": "On oxides and halides with a U in our tests, it told rightly whether a magnet has a net moment or is an antiferromagnet in 158 of 184, missed measured ordered moments by 0.3 μB on average, and gave an order to 10 of 11 that really have none."}, "notes": ["The moments are spins alone, and a site's is that within a sphere whose radius is about 0.4 of its atom's shortest bond.", "The values with spin–orbit coupling rest on a further run, with no atom moved and the spins started along c. All the others leave it out. A small change in an actinide's spin doesn't show that the coupling matters little.", "A partly filled 5f shell has several states in r²SCAN, and a calculation can end in one that is up to 0.1 eV per atom above the lowest, with another gap and another ranking of the magnetic orders.", "The moments on plutonium are the spins alone, without the orbital moment, which opposes the spin and is usually as large or larger. The real moments on plutonium, and their order, may be quite different, or they may vanish.", "The fillings of the 5f orbitals in these states weren't compared, so some of the difference between them may not be a coupling of the spins.", "r²SCAN puts the filled 5f levels of plutonium too high and the empty ones too low, so the real gap may be much wider than r²SCAN's, as it was by 1.5 to 2 eV in our tests of three dioxides.", "With spin–orbit coupling a gap in r²SCAN+U is usually too narrow, so it needn't be nearer the real one than the gap without."], "caution": "Some of these results are doubtful; see the notes after them.", "values": {"magnetic_order": "ferromagnetic", "kind_of_order_is_decided_in_this_method": true, "net_moment_μB_per_formula_unit": 9.0, "magnetisation_T": 0.69, "site_moments_μB": {"Mn": 4.15, "Pu": 3.71}, "with_spin_orbit": {"sizes_of_spin_moments_μB": {"Mn": 4.16, "Pu": 3.54}, "net_spin_moment_μB_per_formula_unit": 8.85}, "without_it_on_the_same_k_points": {"sizes_of_spin_moments_μB": {"Mn": 4.15, "Pu": 3.71}, "net_spin_moment_μB_per_formula_unit": 9.0}, "list_of_orders": [{"order": "parallel spins", "energy_meV_per_magnetic_atom": 0}, {"order": "spins opposed in 1/6 of the Mn–Pu pairs at 4.23 Å", "energy_meV_per_magnetic_atom": 16.0}, {"order": "spins opposed in 1/3 of the Mn–Pu pairs at 4.23 Å", "energy_meV_per_magnetic_atom": 32}, {"order": "spins opposed in half of the Mn–Pu pairs at 4.23 Å", "energy_meV_per_magnetic_atom": 52}, {"order": "Mn opposed to Pu (spins opposed in all of the Mn–Pu pairs at 4.23 Å)", "energy_meV_per_magnetic_atom": 121}]}, "structure": {"cell": {"a": 8.47}, "sites": [["Mn", "4a", 0, 0, 0], ["Pu", "4b", 0.5, 0.5, 0.5], ["F", "24e", 0.2446, 0, 0]], "relaxed_in": "r²SCAN+U (U = 1.7 eV on Mn)", "starting_structure": "a calculated one from the Alexandria database"}, "ground_state": {"method": "r²SCAN+U", "program": "dft", "energy_above_hull_meV_per_atom": 58}, "notes_on_the_results": {"notes": ["By their coarse meshes of k-points, the list's energies can be several meV off.", "The pairs that F bridges at over 140° are Mn–F–Pu at 4.23 Å (180°).", "This is the lowest state found from six collinear starts. The list's distances and energies, per Mn or Pu atom, are from rougher runs with fewer k-points, on the structure relaxed from parallel spins. With the two compared states relaxed and with the full k-points, the best other state of short period (spins opposed in 1/3 of the pairs at 4.23 Å) lies 31 meV per Mn or Pu atom higher. An order that turns over less often, as with two layers up and two down, or unevenly, as with one spin in four, lies closer to parallel spins, at +15.6 meV per Mn or Pu atom with the full k-points, but isn't counted as the best other state. The list leaves out further states, from +70 up."]}}